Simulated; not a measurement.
{"formula": "ZnRu2(NH3)6Br7", "space_group": "P2_1/m", "property": "electric field gradients and quadrupole couplings", "method": {"name": "r²SCAN+rVV10", "program": "dft", "known_error": "In our tests on 74 crystals, none a known magnet or with a U, 83 quadrupole couplings lay typically 10% from the measured ones, but small ones can be far off, and in four salts with nearly degenerate d orbitals Fe's Mössbauer splittings were mostly 1.6 to 3 times too large."}, "notes": ["The gradients are for atoms at rest. Vzz is the tensor's principal value of largest size. A coupling is the size of eQVzz/h, for the isotope's tabulated quadrupole moment Q (Stone, IAEA, INDC(NDS)-0833, 2021). A site's number counts its element's sites in the structure's order.", "The gradients are those of the magnetic state, whose order, uneven filling of the orbitals or slight distortion can give a site a gradient or an asymmetry that the structure's symmetry forbids. Where it makes a site's atoms differ, the largest is given. An NQR line leaves out the hyperfine field of that order, which would split it.", "Our tests had no ²H, and no ¹⁴N in a molecule. Where water or a CH₃, NH₃ or NH₄ group turns, a measured coupling is an average, and can be far smaller.", "The remaining notes are on the crystal's structure and ground state.", "Without a U, the gap in r²SCAN+rVV10 of a compound with moments on an open d shell can be several times too narrow.", "r²SCAN+rVV10 can choose the wrong magnetic order, or give one to a crystal that really has none."], "caution": "The crystal's structure or ground state is in some doubt; see the notes after the results.", "structure": {"cell": {"a": 8.979, "b": 10.153, "c": 10.067, "beta": 95.64}, "sites": [["Zn", "2e", 0.2464, 0.25, 0.0115], ["Ru", "2e", 0.6987, 0.25, 0.6444], ["Ru", "2e", 0.8487, 0.25, 0.4056], ["N", "2e", 0.4644, 0.25, 0.6309], ["N", "2e", 0.7175, 0.25, 0.222], ["N", "4f", 0.0123, 0.6044, 0.6647], ["N", "4f", 0.2962, 0.6053, 0.2064], ["H", "2e", 0.4184, 0.25, 0.7199], ["H", "2e", 0.607, 0.25, 0.2386], ["H", "4f", -0.0212, 0.6319, 0.7548], ["H", "4f", 0.0657, 0.516, 0.6794], ["H", "4f", 0.0821, 0.0874, 0.398], ["H", "4f", 0.2023, 0.6128, 0.1407], ["H", "4f", 0.2988, 0.5121, 0.2449], ["H", "4f", 0.266, 0.6687, 0.8343], ["H", "4f", 0.3857, 0.6086, 0.1507], ["H", "4f", 0.423, 0.1693, 0.5797], ["Br", "2e", 0.3317, 0.25, 0.2492], ["Br", "2e", 0.9781, 0.25, 0.0153], ["Br", "2e", 0.9874, 0.25, 0.6406], ["Br", "4f", 0.3156, 0.5637, 0.526], ["Br", "4f", 0.3259, 0.0635, 0.8925]], "relaxed_in": "r²SCAN+rVV10", "starting_structure": "a calculated one from the Materials Project"}, "values": {"sites": {"Zn": {"Vzz_1e21_V_per_m2": 1.63, "asymmetry": 0.39, "isotope": "67Zn", "quadrupole_coupling_size_MHz": 4.82, "highest_NQR_line_MHz": 1.4}, "Ru1": {"Vzz_1e21_V_per_m2": 7.85, "asymmetry": 0.51, "isotope": "101Ru", "quadrupole_coupling_size_MHz": 87.3, "highest_NQR_line_MHz": 25.0}, "Ru2": {"Vzz_1e21_V_per_m2": 8.45, "asymmetry": 0.67, "isotope": "101Ru", "quadrupole_coupling_size_MHz": 94.0, "highest_NQR_line_MHz": 26.2}, "N1": {"Vzz_1e21_V_per_m2": -3.35, "asymmetry": 0.03, "isotope": "14N", "quadrupole_coupling_size_MHz": 1.66, "highest_NQR_line_MHz": 1.25}, "N2": {"Vzz_1e21_V_per_m2": -3.04, "asymmetry": 0.11, "isotope": "14N", "quadrupole_coupling_size_MHz": 1.5, "highest_NQR_line_MHz": 1.17}, "N3": {"Vzz_1e21_V_per_m2": -3.55, "asymmetry": 0.1, "isotope": "14N", "quadrupole_coupling_size_MHz": 1.75, "highest_NQR_line_MHz": 1.36}, "N4": {"Vzz_1e21_V_per_m2": -3.41, "asymmetry": 0.08, "isotope": "14N", "quadrupole_coupling_size_MHz": 1.68, "highest_NQR_line_MHz": 1.3}, "H1": {"Vzz_1e21_V_per_m2": 3.3, "asymmetry": 0.03, "isotope": "2H", "quadrupole_coupling_size_MHz": 0.228, "highest_NQR_line_MHz": 0.173}, "H2": {"Vzz_1e21_V_per_m2": 3.24, "asymmetry": 0.05, "isotope": "2H", "quadrupole_coupling_size_MHz": 0.224, "highest_NQR_line_MHz": 0.171}, "H3": {"Vzz_1e21_V_per_m2": 3.28, "asymmetry": 0.04, "isotope": "2H", "quadrupole_coupling_size_MHz": 0.227, "highest_NQR_line_MHz": 0.173}, "H4": {"Vzz_1e21_V_per_m2": 3.34, "asymmetry": 0.06, "isotope": "2H", "quadrupole_coupling_size_MHz": 0.231, "highest_NQR_line_MHz": 0.176}, "H5": {"Vzz_1e21_V_per_m2": 3.38, "asymmetry": 0.06, "isotope": "2H", "quadrupole_coupling_size_MHz": 0.234, "highest_NQR_line_MHz": 0.179}, "H6": {"Vzz_1e21_V_per_m2": 3.29, "asymmetry": 0.06, "isotope": "2H", "quadrupole_coupling_size_MHz": 0.228, "highest_NQR_line_MHz": 0.174}, "H7": {"Vzz_1e21_V_per_m2": 3.32, "asymmetry": 0.06, "isotope": "2H", "quadrupole_coupling_size_MHz": 0.229, "highest_NQR_line_MHz": 0.175}, "H8": {"Vzz_1e21_V_per_m2": 3.34, "asymmetry": 0.04, "isotope": "2H", "quadrupole_coupling_size_MHz": 0.231, "highest_NQR_line_MHz": 0.175}, "H9": {"Vzz_1e21_V_per_m2": 3.28, "asymmetry": 0.05, "isotope": "2H", "quadrupole_coupling_size_MHz": 0.227, "highest_NQR_line_MHz": 0.173}, "H10": {"Vzz_1e21_V_per_m2": 3.43, "asymmetry": 0.05, "isotope": "2H", "quadrupole_coupling_size_MHz": 0.237, "highest_NQR_line_MHz": 0.181}, "Br1": {"Vzz_1e21_V_per_m2": 19.6, "asymmetry": 0.12, "Vzz_axis": "towards a neighbouring Zn", "isotope": "79Br", "quadrupole_coupling_size_MHz": 147, "highest_NQR_line_MHz": 73.5}, "Br2": {"Vzz_1e21_V_per_m2": 19.0, "asymmetry": 0.02, "Vzz_axis": "along a (towards a neighbouring Zn)", "isotope": "79Br", "quadrupole_coupling_size_MHz": 142, "highest_NQR_line_MHz": 70.9}, "Br3": {"Vzz_1e21_V_per_m2": -24.2, "asymmetry": 0.35, "Vzz_axis": "along b", "isotope": "79Br", "quadrupole_coupling_size_MHz": 181, "highest_NQR_line_MHz": 92.1}, "Br4": {"Vzz_1e21_V_per_m2": -25.3, "asymmetry": 0.69, "Vzz_axis": "towards a neighbouring H", "isotope": "79Br", "quadrupole_coupling_size_MHz": 189, "highest_NQR_line_MHz": 102}, "Br5": {"Vzz_1e21_V_per_m2": 22.2, "asymmetry": 0.29, "Vzz_axis": "towards a neighbouring Zn", "isotope": "79Br", "quadrupole_coupling_size_MHz": 165, "highest_NQR_line_MHz": 83.8}}}, "ground_state": {"method": "r²SCAN+rVV10", "program": "dft", "energy_above_hull_meV_per_atom": 28, "magnetic_order": "ferromagnetic", "kind_of_order_is_decided_in_this_method": false}, "notes_on_the_results": {"notes": ["By Löwdin's projections, Br3's p orbital along the axis of Vzz holds 1.95 electrons, and the two across it 1.73 each on average; Br4's p orbital along the axis of Vzz holds 1.95 electrons, and the two across it 1.71 each on average; Br5's p orbital along the axis of Vzz holds 1.78 electrons, and the two across it 1.94 each on average. These counts move charge from anions to cations, so they compare only between sites with like neighbours, and to about 0.03 electron. In our tests such counts followed large changes of a gradient, but not always those of about 10%.", "The remaining notes are on the crystal's structure and ground state.", "The magnetic order is undecided, since the lowest states are too close to rank with confidence.", "The ground state leaves out spin–orbit coupling, which is strong on Ru, and can change or remove the moments, and with them the order and any gap."]}, "run_times": {"this_property": ["r²SCAN+rVV10 single point with electric field gradients (68 atoms, 54 k-points, spin-polarised): 2.9 min on 16 vCPUs (Intel Xeon).", "r²SCAN+rVV10 single point (68 atoms, 54 k-points, spin-polarised): 3.6 min on 16 vCPUs (Intel Xeon).", "Together these used 1.7 vCPU-hours."]}}